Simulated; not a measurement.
{"formula": "Hf2FeIr2CuGa2", "space_group": "P-4m2", "property": "magnetocrystalline anisotropy and orbital moments", "method": {"name": "r²SCAN with spin–orbit coupling, in the projected form, by second variation, summed by tetrahedra", "program": "dft", "known_error": "On 20 ferromagnetic metals in our tests, given their measured structures and orders, it had the measured easy direction for 16 and the anisotropy constant within a factor of two for 10, but another order can reverse its sign. r²SCAN has no unique form for spins that can tilt. On 60 random magnets with small cells, in the DFT code but with smearing, older PAW data and coarser k-meshes, the spin–orbit part in its multicollinear form, which we trust less, differed from the projected form's by a median of 21%, and had the other sign for 6. In the projected form, second variation came within 10% of self-consistent runs for 56 of the 58 of those that had both."}, "notes": ["In the calculated order, spins are opposed in all of the Fe–Fe pairs at 4.39 Å and in none at 6.21 Å. The real crystal's pattern can be another.", "With so heavy an element, second variation can be a third off a self-consistent result.", "The anisotropy is for 0 K, and includes the dipolar energy. We haven't tested the orbital moments against measurements.", "An element's sites are numbered as they come in the structure.", "The remaining notes are on the crystal's structure and ground state.", "r²SCAN puts the magnetic metals Cr, Fe and Co too low in energy beside many of their compounds, so one that has been made can seem unstable, most of all where that element is among its competing phases.", "r²SCAN can give a metal moments that are too large, or that the real one lacks, and can choose the wrong order."], "values": {"anisotropy_constant_MJ_per_m3": 2.25, "anisotropy_energy_meV_per_magnetic_atom": 1.7, "easy_axis": "c", "direction_is_clear_of_the_k_point_error": true, "orbital_moments_μB": {"spins along c": {"Fe": 0.076, "Ir2": 0.005}, "spins along a": {"Fe": 0.08, "Ir2": 0.018}}}, "structure": {"cell": {"a": 4.394, "c": 6.267}, "sites": [["Hf", "2g", 0, 0.5, 0.2481], ["Fe", "1a", 0, 0, 0], ["Ir", "1b", 0.5, 0.5, 0], ["Ir", "1d", 0, 0, 0.5], ["Cu", "1c", 0.5, 0.5, 0.5], ["Ga", "2g", 0, 0.5, 0.755]], "relaxed_in": "r²SCAN", "starting_structure": "a calculated one from the Open Quantum Materials Database"}, "ground_state": {"method": "r²SCAN", "program": "dft", "energy_above_hull_meV_per_atom": 117, "magnetic_order": "antiferromagnetic"}, "notes_on_the_results": {"notes": ["Spin–orbit coupling is added to the collinear state by second variation. In r²SCAN the spin moments within atomic spheres are Fe ±2.31, Ir2 ±0.10 μB.", "The easy axis is c. Spins at right angles to it, along a, cost 1.70 meV per magnetic atom more, so K = 2.25 MJ/m³, to within about 0.16 from the k-points and how they are summed.", "In meV per magnetic atom, the energy along a less that along c is made of +1.61 from spin–orbit coupling in second variation with smearing, +0.08 from removing the smearing and +0.01 from the dipolar fields between the atoms (without a sample's shape). Half the change in each element's spin–orbit energy is Hf +0.00, Fe −0.16, Ir +1.50, Cu +0.02, Ga −0.11. That splits what two elements cause together equally between them, and would add up to the first part if second order were exact.", "Orbital moments are means over a site's atoms, projected on orthogonalised (Löwdin) atomic orbitals, in second variation, and positive where parallel to the atom's spin.", "The dipolar part is summed over the spin density of the run without spin–orbit coupling. It leaves out each atom's field on itself, taking an atom to be all the points that lie nearest to it.", "In its projected form, r²SCAN sees the spin density only along the direction that is being tested, so a tilt of the spins away from that direction has no exchange field.", "The finest k-mesh has 1,728 points. The directions' energies are summed on it by tetrahedra, which have no smearing but converge more slowly with the k-mesh. The density, the spin and orbital moments and the elements' shares have a Gaussian smearing of 0.1 eV. The PAW data and the cutoff, of 627 eV, are the defaults of the DFT code."]}, "run_times": {"this_property": ["r²SCAN single point (16 atoms, 216 k-points, spin-polarised): 1.9 min on 8 vCPUs (Intel Xeon).", "NumPy and SciPy, dipolar sum over the spin density: 14 s on 8 vCPUs (Intel Xeon).", "r²SCAN single point with force-theorem magnetic anisotropy, continued from the converged state (16 atoms, 216 k-points, 1,728-point k-mesh for the non-self-consistent bands, spin-polarised): 15 min on 8 vCPUs (Intel Xeon).", "Together these used 2.3 vCPU-hours."]}}